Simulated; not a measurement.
{"formula": "CsYCdSe3", "space_group": "Cmcm", "property": "the gap, split-off energies, and Rashba and valley splittings of an insulator", "method": {"name": "a study of the band edges with spin–orbit coupling, starting from the crystal as relaxed in r²SCAN+rVV10", "program": "dft", "settings": {"functional": "r2SCAN"}, "run_in": "r²SCAN with spin–orbit coupling", "as_run": ["The DFT code calculated the crystal again in r²SCAN with spin–orbit coupling, self-consistently and with no atom moved."], "in_general": "The DFT code finds the band edges self-consistently with spin–orbit coupling, on the ground state's structure. A Rashba or other linear coefficient is half the slope at which the spins' branches part, from where time reversal joins them. In r²SCAN, split-off energies lie typically 5% under the measurements in Carrier and Wei (arXiv:cond-mat/0403409). One giant Rashba splitting matches Sakano's photoemission (arXiv:1205.3005). The gaps are too narrow. The DFT code gives the levels and spins. Our own scripts take their differences and slopes, and take the crystal field out of a split-off energy by Hopfield's model."}, "notes": ["The DFT code calculated the crystal again in r²SCAN with spin–orbit coupling, self-consistently and with no atom moved.", "The crystal has an inversion, which with time reversal keeps every level twofold, so no band's spins are split."], "caution": "Some of these results are doubtful; see the notes after them.", "structure": {"cell": {"a": 4.247, "b": 15.82, "c": 11.094}, "sites": [["Cs", "4c", 0, 0.2571, 0.25], ["Y", "4a", 0, 0, 0], ["Cd", "4c", 0, 0.5431, 0.25], ["Se", "4c", 0, 0.9407, 0.25], ["Se", "8f", 0, 0.379, 0.5444]], "relaxed_in": "r²SCAN+rVV10", "starting_structure": "a measured one from the Crystallography Open Database"}, "values": {"band_gap_with_spin–orbit_coupling_in_r²SCAN_in_eV": 2.59, "split-off_energy_of_the_valence_edge_in_r²SCAN_in_eV": null, "spin_splitting_at_the_valence_edge_in_r²SCAN_in_meV": 0, "linear_coefficient_of_the_valence_edge's_spin_splitting_in_r²SCAN_in_eV_Å": 0, "share_of_Rashba's_pattern_in_the_valence_edge's_spins_in_r²SCAN_in_%": 0, "share_of_the_valence_edge's_spins_on_one_axis_in_r²SCAN_in_%": null, "overall_share_of_the_valence_edge's_spins_on_one_axis_in_r²SCAN_in_%": null, "split-off_energy_of_the_conduction_edge_in_r²SCAN_in_eV": null, "spin_splitting_at_the_conduction_edge_in_r²SCAN_in_meV": 0, "linear_coefficient_of_the_conduction_edge's_spin_splitting_in_r²SCAN_in_eV_Å": 0, "share_of_Rashba's_pattern_in_the_conduction_edge's_spins_in_r²SCAN_in_%": 0, "share_of_the_conduction_edge's_spins_on_one_axis_in_r²SCAN_in_%": null, "overall_share_of_the_conduction_edge's_spins_on_one_axis_in_r²SCAN_in_%": null, "valley_splitting_of_the_valence_edge_in_r²SCAN_in_meV": 0}, "notes_on_the_results": {"notes": ["Band gap with the coupling: 2.59 eV, indirect, from Γ to the zone-boundary point k = (0, 1, 0), against 2.70 eV without it. At the valence edge's k-point the direct gap is only 29 meV wider. Here k is in the reciprocal axes of the conventional cell.", "Without the coupling, the valence edge at Γ has three levels within 114 meV. With it, the second pair of levels there lies 78 meV lower than the first, and the third 358 meV lower. The closest fit to one threefold level has a split-off energy of 309 meV. That doesn't count as a value, since without the coupling another level lies only 207 meV beyond them, and may be among those pairs.", "Without the coupling, the conduction edge isn't a threefold level that lies clear of the other bands, so it gets no split-off energy."]}, "run_times": {"this_calculation": ["r²SCAN single point, 2 runs (12 atoms): 15 s (24 k-points) and 19 s (120 k-points) on 4 vCPUs (AMD EPYC).", "r²SCAN single point with band energies (12 atoms, 24 k-points, bands at 49 k-points): 9 s on 16 vCPUs (Intel Xeon).", "r²SCAN single point with band energies (12 atoms, 24 k-points, bands at 8 k-points): 12 s on 4 vCPUs (AMD EPYC).", "r²SCAN+SOC single point with band energies (12 atoms, 24 k-points, with a search for the band edges over many further k-points): 26 s on 16 vCPUs (AMD EPYC).", "Together these used 12 vCPU-minutes."]}}